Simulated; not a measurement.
{"formula": "PbCuCmSe3", "space_group": "Cmcm", "property": "band gap", "method": {"name": "HSE06, without phonons or spin–orbit coupling, but for the values that name the coupling", "program": "dft", "known_error": "We have no test on such magnets, and in our tests on four magnetic dioxides of actinides HSE06 missed the measured gap by 0.3 eV on average."}, "notes": ["Whether the gap is direct is judged in the zone of the magnetic cell, which is twice as large as the crystal's primitive cell and folds its bands.", "That is with the moments along c, and is only an estimate, since a magnet's band edges may be other states in the two methods.", "The remaining notes are on the crystal's structure and ground state.", "Nearly all the compounds of Cm from which the hull is built are copies of like elements' compounds, so a missing competing phase is likelier than usual.", "r²SCAN+rVV10 can choose the wrong magnetic order, or give one to a crystal that really has none."], "caution": "The crystal's structure or ground state is in some doubt; see the notes after the results.", "values": {"band_gap_eV": 2.05, "gap_type": "indirect, but nearly direct", "least_direct_gap_eV": 2.08, "band_gap_with_spin_orbit_eV": 1.64}, "structure": {"cell": {"a": 4.073, "b": 13.451, "c": 10.742}, "sites": [["Pb", "4c", 0, 0.2426, 0.25], ["Cu", "4c", 0, 0.5308, 0.25], ["Cm", "4a", 0, 0, 0], ["Se", "4c", 0, 0.9212, 0.25], ["Se", "8f", 0, 0.3573, 0.5709]], "relaxed_in": "r²SCAN+rVV10", "starting_structure": "a guess, made by putting other elements into another crystal's structure, with its cell estimated from like compounds, by learned potentials and a fit to DFT's volumes"}, "ground_state": {"method": "r²SCAN+rVV10", "program": "dft", "energy_above_hull_meV_per_atom": 13, "band_gap_eV": 1.55, "band_gap_with_spin_orbit_eV": 1.14, "magnetic_order": "antiferromagnetic"}, "notes_on_the_results": {"notes": ["The gap with spin–orbit coupling is HSE06's, less the 0.41 eV that the coupling takes from the gap in r²SCAN+rVV10 on this structure.", "The remaining notes are on the crystal's structure and ground state.", "The ground state's band edges weren't searched for again with spin–orbit coupling, so its gap with that may be too wide."]}, "run_times": {"this_property": ["HSE06 single point with band energies (24 atoms, 12 k-points, bands at 8 k-points, spin-polarised): 6.4 min on 32 vCPUs (AMD EPYC).", "PBEsol+U single point (24 atoms, 4 k-points, spin-polarised): 15 s on 4 vCPUs (AMD EPYC).", "HSE06 single point (24 atoms, 12 k-points, spin-polarised): 14 min on 16 vCPUs (Intel Xeon).", "Together these used 7.1 vCPU-hours."]}}